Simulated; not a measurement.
{"formula": "BaIr2P2", "space_group": "C2/c", "property": "plasma frequency and Fermi velocity", "method": {"name": "r²SCAN", "program": "The DFT code and BoltzTraP2 26.3.1", "known_error": "In our tests on 28 metals, its plasma frequencies missed the measured ones by 13% in the median and were mostly too high, most of all in the magnets Fe and FeSn, at 1.7 and 2.6 times the measured."}, "notes": ["BoltzTraP2 interpolated the bands from 306 irreducible k-points. The sums over the Fermi surface are at 300 K, without spin–orbit coupling. The plasma frequency is Drude's, unscreened. All electrons are taken to have one mean free path λ, which isn't calculated. Correlations that make electrons heavier are left out."], "values": {"plasma_frequency_eV": 2.32, "rms_fermi_velocity_1e5_m_per_s": 4.0, "resistivity_times_mean_free_path_1e-16_ohm_m2": 38.1, "lowest_plasma_frequency_eV": 1.89, "highest_plasma_frequency_eV": 2.89, "resistivity_times_mean_free_path_along_best_axis_1e-16_ohm_m2": 25.0, "resistivity_times_mean_free_path_along_worst_axis_1e-16_ohm_m2": 58.7}, "structure": {"cell": {"a": 10.549, "b": 6.792, "c": 7.548, "beta": 132.32}, "sites": [["Ba", "4e", 0, 0.1119, 0.25], ["Ir", "8f", 0.1166, 0.3946, 0.7124], ["P", "8f", 0.1833, 0.3563, 0.0819]], "relaxed_in": "r²SCAN", "starting_structure": "a calculated one from the Alexandria database"}, "ground_state": {"method": "r²SCAN", "program": "dft", "energy_above_hull_meV_per_atom": 0, "magnetic_order": "none"}, "notes_on_the_results": {"notes": ["The plasma frequency is 2.89 eV along b, 2.07 at 13° from the normal to the bc plane and 1.89 at 13° from c, with a root mean square of 2.32. On their own k-mesh, these sums have 0.26 states per eV and atom at the Fermi level.", "The resistivity times λ is 25.0 × 10⁻¹⁶ Ω m² along b, 46.0 at 20° from the normal to the bc plane and 58.7 at 20° from c, with a harmonic mean of 38.1."]}, "run_times": {"this_property": ["r²SCAN single point with band energies, 3 runs (10 atoms, 240 k-points): from 9 s (bands at 106 k-points) to 20 s (bands at 320 k-points) on 16 vCPUs (AMD EPYC), summing to 47 s.", "BoltzTraP2, band interpolation and Boltzmann transport, 2 runs (10 atoms, 4 bands): 4 s (106 irreducible k-points) and 4 s (306 irreducible k-points) on 4 vCPUs (AMD EPYC).", "Together these used 13 vCPU-minutes."]}}